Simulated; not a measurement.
{"material": "amorphous SiO₂/largely crystalline HfO₂ with an oxide layer of 75% B and 25% Hg", "family": "dipole layers between amorphous silica and largely crystalline hafnia", "design": {"dopant": "Hg", "codopant": "B", "share": 75}, "added_cations_1e14_per_cm2": {"B": 5.44, "Hg": 1.81}, "method": "Learned potentials made this structure. NEP89 quenched the two films, and PET-MAD relaxed them, and then, with every mass set to 25 u, melted the middle of the stack at 5000 K, held it at 3200 K for 4.5 ps, cooled it to 1400 K in 9 ps and then to 100 K, and relaxed it. r²SCAN at 500 eV (PAW, Γ point, dipole correction) then relaxed it for up to 12 steps, towards 0.12 eV/Å. Atoms tagged 0 stayed where the potentials put them, and those tagged 2 moved as one body. The undoped stacks' and crystalline oxides' values were calculated beforehand in the DFT code, with the same PAW files. A threshold shift is the vacuum step of a blank, which is the same stack with a layer of HfO₂, less this stack's.", "check_against_measurements": "This method missed its check: for six elements, differences between mean shifts were 0.32 V off, where 0.25 was allowed and predicting no change gives 0.44. That supports a large change's direction, and not its size. The other quantities are unchecked. No measured shift was compared for B. No measured shift was compared for Hg.", "limits": "There is no silicon channel, gate metal or fixed charge, and the layer was put at the interface by hand. The potentials have no explicit long-range electrostatics. PET-MAD's energies favour large dipoles more than r²SCAN's do, so it probably exaggerates differences between layers. The slab's free faces can set its gap. The melt's height is fixed by an assumed volume for each oxide, which the added thickness mostly repeats.", "note": "This is one small glass. Its step scatters from glass to glass by 0.6 to 1.2 V, depending on the layer, so only the mean of many is a prediction. A state's shares are as the DFT code divides it among the atoms, and another division would give other shares.", "zero_of_the_shifts": "The blank only adds HfO₂ to HfO₂, which should shift nothing, yet its vacuum step lies 0.26 ± 0.05 V from that of the stack with no layer, for an unknown cause. So the zero of these shifts is unsure by about that much, and those from the blank were mostly more negative than the measured ones.", "threshold_shift_of_all_cells_V": {"mean": -0.563, "standard_error": 0.1, "cells": 96, "mean_from_the_stack_with_no_layer": -0.303}, "r2SCAN": {"vacuum_step_hafnia_less_silica_eV": -1.109, "slab_gap_eV": 2.483, "highest_filled_state_shares": {"O": 0.94, "Si": 0.0, "Hf": 0.05, "Hg": 0.01, "B": 0.0}, "lowest_empty_state_shares": {"O": 0.45, "Si": 0.0, "Hf": 0.05, "Hg": 0.47, "B": 0.02}, "threshold_shift_V": -0.23, "largest_force_left_eV_per_angstrom": 2.417, "dopants": {"B": {"effective_coordination_number": 2.95, "oxygen_bond_angstrom": 1.373, "share_of_its_oxygens_on_Si": 0.29, "share_of_its_oxygens_on_Hf": 0.71}, "Hg": {"effective_coordination_number": 2.8, "oxygen_bond_angstrom": 2.098, "share_of_its_oxygens_on_Si": 0.17, "share_of_its_oxygens_on_Hf": 0.83}}, "Si_O_Si_bridges": 44, "oxygens_on_one_Si": 8, "O_O_bonds": 0}, "structure_from_the_learned_potentials": {"cell_angstrom": [10.5, 10.5, 29.0], "elements": "O Si O O O O Si O O O Si O O O Si O O Si O Si O Si O O O Si O Si Si O Si Si O O O O Si O O O O O Si O O O O O Si Si Si Si O O O O O O O O Si O O Si Si Si O O Si O Si O Hf O O O Hf Hf Hf O O O Hf Hf O O O Hf Hf O O Hf O O O O Hf O O Hf Hf Hf O O O O O O Hf O Hf O O O O O Hf O Hf Hf O Hf O Hf O O O O O O Hf O Hf O O O O O Hf Hf O O O O O O Hg O O O O B B B B O Hg B B O O O O", "tags": "1010111101100101101110101000101111011100001000010010101001000001011011002222222111221221121211111221122211222111212121212121212122112212121112111111111111111111111", "positions_angstrom": [[7.248, 2.913, 13.67], [9.276, 6.598, 8.972], [1.329, 10.12, 10.234], [2.996, 5.014, 5.255], [9.182, 10.401, 10.06], [8.517, 8.623, 12.551], [9.47, 5.654, 11.798], [10.442, 10.422, 12.405], [1.563, 6.036, 6.986], [8.844, 6.437, 10.51], [0.026, 0.323, 10.864], [9.256, 2.443, 7.54], [2.486, 1.594, 8.98], [3.813, 6.53, 11.94], [8.118, 1.306, 7.429], [6.788, 9.807, 11.018], [2.667, 5.072, 13.452], [5.619, 5.34, 8.526], [3.556, 0.631, 11.331], [2.768, 0.313, 9.976], [8.277, 5.144, 12.708], [3.418, 9.474, 7.509], [1.292, 2.855, 13.6], [8.483, 7.932, 8.454], [5.728, 0.956, 12.892], [4.455, 5.193, 5.958], [5.246, 6.572, 5.596], [1.819, 4.564, 6.323], [7.248, 1.487, 12.948], [4.248, 5.209, 7.616], [4.116, 1.155, 12.772], [0.683, 3.387, 10.44], [5.736, 9.165, 16.122], [10.123, 4.369, 11.104], [0.328, 7.123, 8.919], [6.284, 7.334, 11.626], [9.344, 9.77, 13.385], [2.088, 3.713, 11.176], [0.644, 3.569, 8.827], [4.739, 2.2, 7.672], [10.146, 8.079, 6.545], [4.772, 8.794, 6.934], [6.92, 8.672, 12.263], [6.522, 4.073, 8.007], [7.016, 1.912, 6.395], [3.622, 9.763, 9.112], [6.17, 6.789, 8.054], [7.742, 1.679, 11.405], [5.922, 2.996, 6.916], [5.887, 7.631, 6.681], [7.68, 0.502, 10.284], [8.675, 8.676, 7.028], [3.423, 0.471, 14.035], [8.685, 10.321, 7.077], [0.218, 1.9, 10.765], [0.257, 4.085, 6.22], [2.465, 3.141, 6.844], [6.284, 8.802, 13.79], [2.119, 8.528, 7.362], [7.323, 1.287, 8.844], [10.026, 3.853, 7.673], [3.101, 0.407, 6.776], [5.366, 3.873, 5.656], [5.306, 6.049, 11.573], [0.922, 7.451, 7.425], [7.042, 4.497, 13.456], [3.867, 2.77, 12.778], [9.201, 5.213, 8.073], [2.489, 3.598, 12.754], [5.356, 5.378, 10.093], [3.167, 1.871, 7.524], [7.318, 8.254, 6.191], [9.588, 2.472, 22.215], [8.233, 9.476, 23.676], [2.982, 5.972, 23.685], [8.233, 5.971, 23.677], [9.601, 5.971, 22.208], [6.931, 4.219, 23.314], [9.601, 9.473, 22.207], [1.598, 5.976, 19.438], [9.004, 9.473, 20.001], [1.53, 4.273, 17.648], [1.686, 7.722, 23.315], [6.938, 7.722, 23.307], [7.002, 5.115, 14.922], [8.174, 0.736, 21.725], [5.783, 2.474, 23.743], [5.123, 9.449, 18.068], [0.257, 5.991, 17.812], [2.925, 4.214, 21.734], [0.967, 0.257, 18.156], [1.678, 0.724, 23.322], [10.475, 6.45, 12.758], [7.009, 2.772, 19.231], [6.95, 5.751, 19.808], [1.562, 9.516, 19.983], [8.168, 7.631, 19.605], [0.53, 2.472, 23.745], [5.454, 4.22, 21.93], [8.148, 0.89, 19.493], [2.741, 4.147, 19.502], [4.348, 5.972, 22.213], [0.205, 4.22, 21.932], [5.793, 5.977, 23.735], [3.956, 2.485, 20.1], [0.555, 2.238, 15.831], [2.937, 7.724, 21.731], [5.452, 0.726, 21.931], [4.336, 2.473, 22.222], [4.047, 5.97, 20.171], [5.385, 6.174, 18.621], [9.483, 6.066, 20.019], [5.794, 9.471, 23.737], [9.413, 2.527, 20.157], [5.463, 7.724, 21.919], [8.824, 7.304, 17.698], [6.931, 0.725, 23.314], [6.377, 7.971, 18.822], [4.348, 9.474, 22.215], [2.996, 4.916, 16.236], [2.974, 2.475, 23.703], [2.639, 7.722, 19.63], [8.175, 4.213, 21.726], [0.184, 2.345, 17.781], [0.541, 5.976, 23.739], [6.51, 5.414, 17.146], [2.982, 9.475, 23.687], [9.025, 1.327, 17.814], [0.204, 0.726, 21.932], [2.923, 0.736, 21.736], [8.305, 4.215, 19.583], [2.704, 3.151, 15.439], [1.68, 4.219, 23.321], [8.225, 2.474, 23.694], [4.105, 9.443, 20.071], [0.215, 7.723, 21.922], [8.237, 0.444, 13.736], [8.188, 7.724, 21.721], [2.769, 0.788, 19.571], [0.563, 7.258, 14.457], [0.947, 8.206, 18.213], [0.54, 9.469, 23.738], [6.513, 0.122, 18.785], [1.558, 6.33, 16.13], [9.624, 6.501, 15.773], [4.749, 5.571, 15.544], [5.906, 2.375, 17.463], [1.562, 2.453, 19.348], [3.929, 7.628, 18.082], [10.2, 9.036, 14.53], [7.686, 7.917, 15.557], [8.615, 7.263, 16.318], [6.059, 5.367, 15.868], [1.476, 2.691, 14.966], [2.978, 6.374, 13.017], [5.734, 4.88, 12.593], [4.498, 1.284, 15.637], [6.546, 8.646, 15.168], [0.978, 9.509, 18.687], [2.409, 7.385, 13.671], [3.72, 0.385, 17.9], [4.03, 4.601, 17.993], [9.568, 4.269, 17.985]]}, "structure_after_r2SCAN": {"cell_angstrom": [10.5, 10.5, 29.0], "elements": "O Si O O O O Si O O O Si O O O Si O O Si O Si O Si O O O Si O Si Si O Si Si O O O O Si O O O O O Si O O O O O Si Si Si Si O O O O O O O O Si O O Si Si Si O O Si O Si O Hf O O O Hf Hf Hf O O O Hf Hf O O O Hf Hf O O Hf O O O O Hf O O Hf Hf Hf O O O O O O Hf O Hf O O O O O Hf O Hf Hf O Hf O Hf O O O O O O Hf O Hf O O O O O Hf Hf O O O O O O Hg O O O O B B B B O Hg B B O O O O", "tags": "1010111101100101101110101000101111011100001000010010101001000001011011002222222111221221121211111221122211222111212121212121212122112212121112111111111111111111111", "positions_angstrom": [[7.084, 3.05, 13.673], [9.276, 6.598, 8.972], [1.361, 10.154, 10.39], [2.996, 5.014, 5.255], [9.224, 10.657, 10.106], [8.363, 8.781, 12.54], [9.361, 5.661, 11.764], [10.255, 10.65, 12.466], [1.563, 6.036, 6.986], [8.756, 6.437, 10.478], [0.079, 0.478, 10.933], [9.256, 2.443, 7.54], [2.486, 1.594, 8.98], [3.791, 6.74, 11.837], [8.118, 1.306, 7.429], [6.734, 9.884, 10.839], [2.733, 5.367, 13.486], [5.619, 5.34, 8.526], [3.695, 0.823, 11.132], [2.767, 0.328, 9.948], [8.205, 5.295, 12.808], [3.418, 9.474, 7.509], [1.075, 3.356, 13.416], [8.483, 7.932, 8.454], [5.45, 1.136, 13.05], [4.455, 5.193, 5.958], [5.246, 6.572, 5.596], [1.819, 4.564, 6.323], [6.996, 1.611, 12.978], [4.248, 5.209, 7.616], [3.906, 1.321, 12.622], [0.673, 3.532, 10.441], [5.244, 9.542, 15.626], [9.936, 4.319, 11.095], [0.328, 7.123, 8.919], [6.311, 7.361, 11.413], [9.119, 9.982, 13.375], [2.041, 4.174, 11.095], [0.644, 3.569, 8.827], [4.739, 2.2, 7.672], [10.146, 8.079, 6.545], [4.772, 8.794, 6.934], [6.81, 8.758, 12.031], [6.522, 4.073, 8.007], [7.016, 1.912, 6.395], [3.622, 9.763, 9.112], [6.17, 6.789, 8.054], [7.519, 1.75, 11.444], [5.922, 2.996, 6.916], [5.887, 7.631, 6.681], [7.667, 0.616, 10.279], [8.675, 8.676, 7.028], [2.836, 0.498, 13.494], [8.685, 10.321, 7.077], [0.503, 2.017, 10.894], [0.257, 4.085, 6.22], [2.465, 3.141, 6.844], [5.902, 8.999, 13.386], [2.119, 8.528, 7.362], [7.323, 1.287, 8.844], [10.026, 3.853, 7.673], [3.101, 0.407, 6.776], [5.366, 3.873, 5.656], [5.257, 6.144, 11.484], [0.922, 7.451, 7.425], [6.927, 4.636, 13.478], [3.65, 2.918, 12.776], [9.201, 5.213, 8.073], [2.408, 3.944, 12.656], [5.287, 5.341, 10.085], [3.167, 1.871, 7.524], [7.318, 8.254, 6.191], [8.888, 2.911, 21.683], [7.533, 9.915, 23.144], [2.282, 6.411, 23.153], [7.532, 6.411, 23.145], [8.901, 6.41, 21.676], [6.231, 4.658, 22.782], [8.9, 9.912, 21.675], [0.94, 6.388, 19.013], [8.399, 9.871, 19.477], [1.016, 4.677, 17.198], [0.986, 8.161, 22.783], [6.238, 8.162, 22.775], [6.743, 5.182, 14.979], [7.474, 1.175, 21.193], [5.083, 2.913, 23.211], [4.596, 9.707, 17.575], [-0.319, 6.367, 17.367], [2.224, 4.654, 21.202], [0.476, 0.63, 17.635], [0.978, 1.163, 22.79], [10.447, 6.524, 12.583], [6.343, 3.04, 18.964], [6.265, 6.271, 19.43], [0.874, 9.917, 19.52], [7.554, 8.026, 19.102], [-0.17, 2.911, 23.213], [4.753, 4.659, 21.398], [7.59, 1.259, 18.982], [2.032, 4.563, 19.063], [3.648, 6.412, 21.681], [-0.495, 4.659, 21.4], [5.093, 6.416, 23.203], [3.261, 2.859, 19.584], [0.121, 2.662, 15.488], [2.237, 8.163, 21.199], [4.752, 1.165, 21.399], [3.636, 2.913, 21.69], [3.386, 6.434, 19.628], [4.759, 6.506, 18.16], [8.806, 6.431, 19.5], [5.094, 9.91, 23.205], [8.761, 2.977, 19.567], [4.763, 8.163, 21.387], [8.308, 7.586, 17.247], [6.231, 1.164, 22.782], [5.814, 8.294, 18.162], [3.648, 9.913, 21.683], [2.598, 5.258, 15.864], [2.274, 2.914, 23.171], [1.986, 8.119, 19.122], [7.475, 4.652, 21.194], [-0.492, 2.811, 17.394], [-0.159, 6.415, 23.207], [6.225, 5.301, 17.235], [2.282, 9.914, 23.155], [8.436, 1.669, 17.282], [-0.496, 1.166, 21.4], [2.223, 1.175, 21.204], [7.535, 4.689, 18.987], [2.436, 3.356, 15.344], [0.98, 4.658, 22.789], [7.525, 2.913, 23.162], [3.422, 9.902, 19.44], [-0.485, 8.162, 21.39], [7.962, 0.565, 13.772], [7.488, 8.164, 21.189], [2.054, 1.168, 19.1], [0.366, 7.579, 14.183], [0.354, 8.597, 17.703], [-0.16, 9.909, 23.206], [5.946, 0.449, 18.228], [1.19, 6.675, 15.798], [9.212, 6.853, 15.317], [4.596, 6.012, 15.788], [4.804, 2.638, 17.671], [0.864, 2.841, 18.975], [3.313, 8.002, 17.573], [9.987, 9.32, 14.557], [7.152, 8.161, 15.21], [8.184, 7.573, 15.874], [5.861, 5.46, 15.938], [1.157, 3.094, 14.764], [2.932, 6.685, 12.892], [5.635, 5.049, 12.611], [3.02, 0.768, 15.343], [6.09, 8.93, 14.748], [0.366, 9.881, 18.199], [2.259, 7.696, 13.445], [3.246, 1.019, 17.357], [3.481, 4.836, 17.669], [9.012, 4.66, 17.522]]}, "run_times": ["melt and quench of 2 cells with the learned potential PET-MAD, 64 runs (163 atoms): 2,008 to 6,392 s each on 4 vCPUs (AMD EPYC, Intel Xeon).", "r²SCAN relaxation, 120 runs (163 atoms): 135 to 1,587 s each on 16 vCPUs (AMD EPYC, Intel Xeon).", "HSE06 single point, 3 runs (163 atoms): 745 to 1,022 s each on 16 vCPUs (Intel Xeon)."]}